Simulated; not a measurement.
{"formula": "Ba2As2S5", "space_group": "Pca2_1", "property": "spin–orbit splittings at the band edges", "method": {"name": "r²SCAN with spin–orbit coupling", "program": "dft", "known_error": "In our tests on 11 semiconductors with no atom heavier than tellurium, r²SCAN's split-off energies were typically 5% under the measured ones (in Carrier and Wei, arXiv:cond-mat/0403409), while its gaps are usually too narrow, and its spin splittings have had only one test against measurement (Sakano et al., arXiv:1205.3005)."}, "notes": ["The bands, and so the gap, were made self-consistent with spin–orbit coupling, with no atom moved.", "Coordinates of k are in the reciprocal axes of the conventional cell.", "The remaining notes are on the crystal's structure and ground state.", "The gap in r²SCAN+rVV10 is typically 20 to 30% too narrow, by our tests."], "structure": {"cell": {"a": 17.268, "b": 9.254, "c": 11.926}, "sites": [["Ba", "4a", 0.0734, 0.0032, 0], ["Ba", "4a", 0.0751, 0.5061, 0.0117], ["Ba", "4a", 0.1756, 0.5007, 0.346], ["Ba", "4a", 0.1777, 0.9878, 0.3533], ["As", "4a", 0.0062, 0.7211, 0.274], ["As", "4a", 0.1269, 0.1415, 0.66], ["As", "4a", 0.13, 0.7728, 0.7016], ["As", "4a", 0.2403, 0.2731, 0.0832], ["S", "4a", 0.0042, 0.5171, 0.7626], ["S", "4a", 0.0385, 0.9518, 0.7289], ["S", "4a", 0.052, 0.7482, 0.4505], ["S", "4a", 0.0734, 0.2093, 0.4968], ["S", "4a", 0.1168, 0.7615, 0.1789], ["S", "4a", 0.1317, 0.2359, 0.1785], ["S", "4a", 0.1811, 0.7553, 0.8738], ["S", "4a", 0.1968, 0.2462, 0.9045], ["S", "4a", 0.2124, 0.9464, 0.6192], ["S", "4a", 0.2427, 0.508, 0.5968]], "relaxed_in": "r²SCAN+rVV10", "starting_structure": "a measured one from the Crystallography Open Database"}, "values": {"r²SCAN_gap_without_the_coupling_eV": 1.54, "r²SCAN_gap_with_the_coupling_eV": 1.54, "valence_top_at": "near k = (0, 0.5, 0.42)", "conduction_bottom_at": "near k = (0, 0.5, 0.46)", "valence_spin_splitting_meV": 0, "conduction_spin_splitting_meV": 0}, "measured": ["Measured: band gap 2.02 eV (powder, diffuse reflectance)."], "ground_state": {"method": "r²SCAN+rVV10", "program": "dft", "energy_above_hull_meV_per_atom": 0, "magnetic_order": "none"}, "notes_on_the_results": {"notes": ["Without the coupling, neither edge is a threefold level that lies clear of the other bands, so no split-off energy is given.", "Spins at the valence edge: the band's two branches lie within 1 meV of each other. The edge lies 0.044 Å⁻¹ from the zone-boundary point k = (0, 0.5, 0.5), where time reversal makes them meet, and 7.9 meV higher than the band there. That is more than the splitting, so the edge has been moved by something else, and no linear coefficient describes it.", "Spins at the conduction edge: the band's two branches lie within 1 meV of each other. At the zone-boundary point k = (0, 0.5, 0.5) the level is fourfold, or nearly, so no one linear coefficient describes it."]}, "run_times": {"this_property": ["r²SCAN single point, 2 runs (72 atoms): 26 s (8 k-points) and 51 s (24 k-points) on 16 vCPUs (AMD EPYC).", "r²SCAN single point with band energies, 3 runs (72 atoms, 8 k-points): from 1.7 min (bands at 22 k-points) to 3.2 min (bands at 34 k-points) on 16 vCPUs (AMD EPYC), summing to 6.7 min.", "r²SCAN+SOC single point with band energies (72 atoms, 8 k-points, with a search for the band edges over many further k-points): 30 min on 16 vCPUs (AMD EPYC).", "Together these used 10 vCPU-hours."]}}